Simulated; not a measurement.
{"formula": "TaSi2", "space_group": "P6_222", "property": "phonon spectrum", "method": {"name": "harmonic phonons by finite displacements in r²SCAN", "program": "The DFT code for the forces and phonopy 4.13 for the dynamical matrices, with our own scripts for the force constants, their interpolation and the sums", "known_error": "In our tests on crystals that r²SCAN makes metals without moments, the entropy at 298 K was typically 2% from the measured one and at worst 13% too low (13 crystals), the highest optical frequency at Γ, without any longitudinal shift, typically 4% and at worst 14% (14), and the zone's boundary wasn't tested. Those tests had phonopy's usual interpolation, and not this one, which hasn't been tested against measurement. It's least sure for the softest sound waves, which it can make too stiff or too soft, and so for the displacements, above all in layers, chains or molecules."}, "notes": ["The force constants are from frozen waves at 4 distinct wavevectors, on a superlattice that is at least 9 Å across.", "The electrons are smeared by 0.15 eV, which weakens any anomaly that comes from the Fermi surface.", "On a superlattice under 10 Å across the displacements may be off by 5% or more, since it has few of the long waves on which they rest.", "The sums over the modes are given whether or not the crystal survives to each temperature, and leave out anharmonicity, thermal expansion and the electrons' part.", "The k-points can move a metal's low modes far: in our tests a denser mesh raised one by half in one metal, and made a large imaginary one real in another.", "An instability that the Fermi surface causes between the calculated wavevectors could be missed, as could a weak one to a uniform strain.", "The Debye temperature is that of a Debye spectrum with the same mean frequency, and can lie far from the usual one, which rests on the sound waves.", "The values leave out spin–orbit coupling."], "values": {"has_imaginary_modes": false, "highest_frequency_cm-1": 417, "optical_frequencies_at_gamma_cm-1": [113, 153, 153, 157, 157, 173, 233, 234, 234, 254, 270, 270, 300, 300, 305, 344, 344, 367, 367, 370, 376, 379, 412, 412], "frequencies_at_zone_boundary_cm-1": {"A": [83, 87, 87, 114, 148, 150, 150, 166, 166, 205, 245, 252, 252, 274, 284, 284, 300, 300, 341, 341, 359, 364, 364, 367, 389, 389, 414], "M": [115, 122, 145, 146, 149, 152, 157, 172, 186, 216, 233, 244, 269, 273, 276, 285, 301, 313, 316, 344, 353, 356, 379, 384, 391, 398, 417], "L": [133, 134, 136, 142, 156, 157, 158, 174, 183, 207, 227, 243, 258, 260, 270, 297, 307, 330, 334, 338, 350, 373, 379, 381, 385, 400, 410]}, "dispersion_cm-1": {"(ζ, 0, 0)": {"ζ = 0": [0, 0, 0, 113, 153, 153, 157, 157, 173, 233, 234, 234, 254, 270, 270, 300, 300, 305, 344, 344, 367, 367, 370, 376, 379, 412, 412], "ζ = 1/4*": [78, 83, 119, 130, 154, 156, 159, 166, 176, 223, 233, 249, 250, 272, 277, 279, 299, 317, 334, 343, 355, 363, 377, 379, 383, 406, 414], "ζ = 1/2": [115, 122, 145, 146, 149, 152, 157, 172, 186, 216, 233, 244, 269, 273, 276, 285, 301, 313, 316, 344, 353, 356, 379, 384, 391, 398, 417]}, "(ζ, ζ, 0)": {"ζ = 0": [0, 0, 0, 113, 153, 153, 157, 157, 173, 233, 234, 234, 254, 270, 270, 300, 300, 305, 344, 344, 367, 367, 370, 376, 379, 412, 412], "ζ = 1/3*": [121, 136, 136, 152, 152, 153, 165, 165, 187, 215, 241, 246, 246, 279, 279, 295, 295, 322, 323, 323, 351, 359, 384, 384, 394, 406, 406], "ζ = 1/2": [115, 122, 145, 146, 149, 152, 157, 172, 186, 216, 233, 244, 269, 273, 276, 285, 301, 313, 316, 344, 353, 356, 379, 384, 391, 398, 417]}, "(0, 0, ζ)": {"ζ = 0": [0, 0, 0, 113, 153, 153, 157, 157, 173, 233, 234, 234, 254, 270, 270, 300, 300, 305, 344, 344, 367, 367, 370, 376, 379, 412, 412], "ζ = 1/4*": [50, 51, 89, 107, 135, 148, 162, 167, 171, 216, 245, 250, 251, 254, 284, 289, 304, 306, 333, 355, 359, 363, 368, 374, 381, 401, 415], "ζ = 1/2": [83, 87, 87, 114, 148, 150, 150, 166, 166, 205, 245, 252, 252, 274, 284, 284, 300, 300, 341, 341, 359, 364, 364, 367, 389, 389, 414]}}, "density_of_states": {"bin_width_cm-1": 25, "percent_of_modes": [0, 0, 1, 1, 5, 9, 14, 3, 3, 8, 8, 7, 6, 8, 7, 13, 5]}, "mean_frequency_cm-1": 261, "mean_frequency_by_element_cm-1": {"Ta": 159, "Si": 312}, "debye_temperature_of_the_mean_frequency_K": 501, "widest_gap_cm-1": 18, "branch_groups": [{"branches": 9, "range_cm-1": [0, 187], "kinetic_energy_percent": {"Ta": 91}}, {"branches": 18, "range_cm-1": [205, 417], "kinetic_energy_percent": {"Si": 96}}], "zero_point_energy_meV_per_atom": 48.6, "vibrational_free_energy_meV_per_atom": {"50 K": 48, "100 K": 47, "200 K": 37, "298 K": 17, "600 K": -83, "1000 K": -273}, "vibrational_entropy_J_per_K_mol_atoms": {"50 K": 0.9, "100 K": 5.0, "200 K": 14.9, "298 K": 23.0, "600 K": 39.1, "1000 K": 51.6}, "isochoric_heat_capacity_J_per_K_mol_atoms": {"50 K": 2.8, "100 K": 9.8, "200 K": 18.5, "298 K": 21.6, "600 K": 24.0, "1000 K": 24.6}, "isochoric_specific_heat_at_298_K_J_per_g_K": 0.274, "mean_on_site_force_constant_N_per_m": {"Ta": 299, "Si": 169}, "rms_displacement_along_one_axis_at_298_K_Å": {"Ta": 0.046, "Si": 0.063}, "rms_displacement_along_one_axis_at_0_K_Å": {"Ta": 0.025, "Si": 0.046}, "rms_displacement_by_axis_at_298_K_Å": {"Ta": {"c": 0.046, "perpendicular to c": 0.047}, "Si": {"c": 0.059, "perpendicular to c": 0.065}}}, "measured": ["Measured: Debye temperature 552 K (from elastic constants by resonant ultrasound spectroscopy).", "Measured: Debye temperature 465 K (calorimetric, low-temperature specific heat).", "Measured: Debye temperature 552 K (from elastic constants, resonant ultrasound).", "Measured: heat capacity 65.34 J/(mol K) (298.15 K).", "Measured: heat capacity 15.624 cal/(mol K), or 21.79 J/(K·mol of atoms) (298 K).", "Measured: heat capacity 15.624 cal/(mol K) (298 K).", "Measured: standard entropy 75.3 J/(mol K) (hexagonal, 298 K).", "Measured: standard entropy 75.27 J/(mol K), or 25.09 J/(K·mol of atoms) (298 K)."], "structure": {"cell": {"a": 4.78, "c": 6.555}, "sites": [["Ta", "3c", 0.5, 0, 0], ["Si", "6i", 0.1583, 0.3166, 0]], "relaxed_in": "r²SCAN", "starting_structure": "a calculated one from the Materials Project"}, "ground_state": {"method": "r²SCAN", "program": "dft", "energy_above_hull_meV_per_atom": 0, "magnetic_order": "none"}, "notes_on_the_results": {"notes": ["For the interpolation, each force constant is shared among its pair's periodic images, with weights that fall as the seventh power of their distance, and the shares are then adjusted to meet Born and Huang's conditions of rotational invariance and zero stress. That leaves the modes at the superlattice's own wavevectors as they were calculated.", "The zone's boundary is listed only where a wave doubles the cell. The softest mode there has 79% of its kinetic energy on Ta and 21% on Si, and moves the atoms mostly perpendicular to c.", "The dispersion's lines are in the reciprocal axes of the conventional cell, and run from Γ up to the wave that doubles the primitive cell. A point with * is interpolated, which is least sure for the lowest branches, and can make a real mode imaginary, or an imaginary one real. On a superlattice under 10 Å across, a low mode with * can be off by half or more, as one was in our test of HfVGe."]}, "run_times": {"this_property": ["r²SCAN single point (9 atoms, 800 k-points): 14 s on 4 vCPUs (AMD EPYC).", "r²SCAN single point, 25 runs: from 13 s (9 atoms, 800 k-points) to 62 s (18 atoms, 400 k-points) on 16 vCPUs, summing to 14 min.", "phonopy, phonon spectrum and thermal properties from given force constants (9 atoms): 2 s on 4 vCPUs (Intel Xeon).", "phonopy, phonon spectrum and thermal properties from given force constants (9 atoms): 2 s on 1 vCPU (Intel Xeon).", "phonopy, phonon density of states from given force constants (9 atoms): 1 s on 1 vCPU (Intel Xeon).", "phonopy, phonon dispersion from given force constants (9 atoms): 1 s on 1 vCPU (Intel Xeon).", "Together these used 3.7 vCPU-hours."]}}